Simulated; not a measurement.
{"step": "Co(CH2CHCH2)(CO)2* → Co(CO)2* + CH2CHCH2*", "face": "CoSi₂(110)", "about": "Part of a network of reactions for the thermal atomic layer deposition of CoSi2 on itself. The slab was cut from the crystal at rev-vdW-DF2's lattice (a = 5.349 Å), and is 7.6 Å thick, with its lowest 60% of atoms held and Co and Si outermost. In rev-vdW-DF2 its surface energy is 16% above that of the lowest face that was tried, (111), at chemical potentials midway between those of the film's equilibria with its two neighbouring solids. In rev-vdW-DF2's tests of this slab with Cl, CO and an adatom, a finer k-mesh than the energies' moved an energy of adsorption by up to 0.03 eV (1.8%), a wider cell (where the site was the same) by 0.02 eV (1.3%), and more held layers by 0.03 eV (1.8%), where the percentages are of those energies' mean size.", "method": "Plane-wave PAW DFT in our DFT code. rev-vdW-DF2 made the structures and vibrations, from starts that learned potentials proposed, and r²SCAN+rVV10, optB88-vdW and RPBE are single points on those structures. optB88-vdW is close kin to rev-vdW-DF2, so their agreement shows little, and RPBE has no dispersion, so it binds large fragments too weakly. A star marks what is adsorbed. Each fragment is alone in its cell on a clean face, where a film that grows is crowded and rough. Energies are electronic, with no zero-point energy unless they say so. The slab is Co30Si60, with its lowest 54 atoms held, in a cell of 1.21 nm² by 25 Å, with a dipole correction. Its k-mesh is 2×2 shifted for structures and 3×3 shifted for energies, which are extrapolated from a Gaussian smearing of 0.2 eV. Each energy had a search for lower electronic states. rev-vdW-DF2's also tested for a magnet, and the other methods have spin only where it found one. Wavenumbers are with the slab held still, so by the reduced mass the stretch of a bond to one of its atoms is too low, by up to about half where that atom is much the lighter. Reactants and products are each at their lowest found, and apart, from runs that aren't among those timed here. Atoms count as bonded within 1.22 times the sum of their covalent radii plus 0.1 Å, and hollows of different stacking aren't told apart.", "search": "The learned potential PET-MAD began 32 scans, and refined the lowest, which it also tried at 24 other places. Another learned potential climbed from 32 copies of the lowest tops. DFT tried 3 of the lowest paths, and a lower one may exist. Moves between sites and conformers are taken to be faster than the step. One calculator jumped between all these structures, which is the likely cause of any warning on its trajectory's energy.", "known_errors": ["Against 15 barriers of small molecules on Ru, Rh, Ir and NiAl, derived from measurements (three are those of functionals that match molecular beams, one of them RPBE), the mean absolute error was 0.41 eV (46% of the mean size) in rev-vdW-DF2, 0.50 (55%) in r²SCAN+rVV10, 0.35 (39%) in optB88-vdW and 0.16 (18%) in RPBE. On average rev-vdW-DF2 put the 7 from the gas 0.56 eV (77%) too low, the 5 splittings on the surface 0.29 eV (31%) too low and the 3 recombinations 0.28 eV (22%) too high. In rev-vdW-DF2, 29 differences between them of over 0.2 eV (0.87 on average) were 58% off, and 86% had the right sign. So rev-vdW-DF2 missed our pass mark (0.2 eV and 25%, with differences under 50% off and 85% right in sign). RPBE met it. Trends between faces are barely tested. No measured case had a halogen, a precursor or a large ligand, or was on Mo or a silicide.", "In all 26 whole reactions that were checked against tabulated enthalpies (of metal halides, carbonyls and RuO₄), all four methods put the way from the gaseous precursor to the film too far uphill, by a mean 1.6 to 1.9 eV a molecule (47% to 57% of the mean size). Their spread doesn't show this error, and how it's shared among the steps is unknown.", "A random 162 steps were searched again on PET-MAD alone, about three times as hard and from another seed. In rev-vdW-DF2 its top was over 0.1 eV lower (about 14% of a typical barrier) in 24, and that much higher in 11. Only 10 of the lower ones were converged saddles that lead to the products, and those were at most 0.5 eV lower.", "As a test of the program alone, VASP made r²SCAN+rVV10 single points on the same structures for 1099 steps of smaller fragments without spin. Its barriers differed from our DFT code's by a mean 0.004 eV (0.6% of their mean size), and by at most 0.03."], "outcome": "The top is a saddle that was converged on DFT's forces, with a negative curvature along its mode. DFT relaxations from its two sides gave the structures before and after it. Those could stop at 0.05 eV/Å, so either may be a shelf and no true minimum.", "top_above_the_reactants_eV": {"rev-vdW-DF2": 0.7, "r²SCAN+rVV10": 0.75, "optB88-vdW": 0.62, "RPBE": 0.59, "range": "0.16 eV, 24% of their mean size (0.13 eV without RPBE)"}, "reaction_energy_eV": {"rev-vdW-DF2": -0.23, "r²SCAN+rVV10": -0.36, "optB88-vdW": -0.21, "RPBE": -0.35, "range": "0.15 eV, 52% of their mean size (0.15 eV without RPBE)", "signs": "agree"}, "rates": {"about": "By transition-state theory, at kT/h over the highest in free energy of the top and the two sides, with no tunnelling, diffusion or count of equivalent paths. Where two fragments meet, a constant is per site, and is to be multiplied by both coverages. The adsorbate's atoms vibrate harmonically on a rigid slab, with imaginary modes and those under 50 cm⁻¹ raised to that, which understates the entropy of what is loosely bound.", "°C": [200, 300, 400], "forward": {"rev-vdW-DF2_zero_point_change_to_the_top_eV": -0.03, "rev-vdW-DF2_prefactor_over_the_top_at_300_°C_per_s": "3.2e+13", "log10_rate_constant_per_s": {"rev-vdW-DF2": [6.3, 7.6, 8.5], "r²SCAN+rVV10": [5.7, 7.1, 8.1], "optB88-vdW": [7.2, 8.3, 9.2], "RPBE": [7.5, 8.6, 9.4], "range": [1.8, 1.5, 1.3], "range_without_RPBE": [1.5, 1.2, 1.1]}}, "backward": {"rev-vdW-DF2_zero_point_change_to_the_top_eV": -0.01, "rev-vdW-DF2_prefactor_over_the_top_at_300_°C_per_s": "1.2e+13", "log10_rate_constant_per_s": {"rev-vdW-DF2": [3.2, 5.0, 6.2], "r²SCAN+rVV10": [1.2, 3.3, 4.8], "optB88-vdW": [4.3, 5.9, 7.0], "RPBE": [3.1, 4.9, 6.2], "range": [3.1, 2.6, 2.2], "range_without_RPBE": [3.1, 2.6, 2.2]}}}, "in_rev-vdW-DF2": {"apart": {"Co(CH2CHCH2)(CO)2*": "Co to 2 Co and 2 Si; C to 1 Si; C to 1 Co", "Co(CO)2*": "Co to 2 Co and 2 Si", "CH2CHCH2*": "C to 1 Co and 1 Si; C to 1 Co; C to 1 Si"}, "along_the_path": {"before": {"eV_against_the_top_on_the_structures_mesh": -0.2, "parting_Co1–C7_Å": 2.09, "bonded": "Co to 2 Co and 2 Si; C to 1 Si; C to 1 Co"}, "top": {"eV_against_the_top_on_the_structures_mesh": 0.0, "parting_Co1–C7_Å": 2.78, "bonded": "Co to 2 Co and 2 Si; C to 1 Si"}, "after": {"eV_against_the_top_on_the_structures_mesh": -0.09, "parting_Co1–C7_Å": 3.84, "bonded": "Co to 2 Co and 2 Si; C to 1 Si"}}, "at_the_top": {"bonds_to_the_slab_Å": {"Co1–Si(s)": [2.23, 2.31], "Co1–Co(s)": [2.48, 2.59], "C2–Si(s)": [1.99]}, "own_bonds_Å": {"C2–C5": 1.47, "C5–C7": 1.35, "Co1–C10": 1.76, "C10–O11": 1.16, "Co1–C12": 1.76, "C12–O13": 1.16}, "bader_charge_e": -0.78, "bader_charges_e": {"Co1": 0.19, "C2": -0.56, "C5": -0.02, "C7": -0.07, "C10": 0.87, "O11": -1.11, "C12": 0.88, "O13": -1.13}, "work_function_eV": {"clean": 5.09, "with_it": 4.96}, "d_band_centre_of_the_bonded_atoms_when_clean_eV": -1.17, "largest_move_of_a_slab_atom_Å": 0.2, "wavenumbers_cm-1": "54i 39 57 66 87 100 126 144 156 168 191 240 335 350 398 449 484 487 514 524 667 715 885 919 975 1022 1059 1175 1281 1365 1410 1563 1954 1981 2908 2975 3004 3051 3139", "structure_Å": "Co1 0.00 0.00 1.73; C2 2.91 -2.70 2.02; H3 2.19 -3.34 2.56; H4 3.92 -3.15 2.13; C5 2.89 -1.31 2.50; H6 3.63 -0.64 2.03; C7 2.06 -0.78 3.43; H8 2.18 0.25 3.75; H9 1.39 -1.41 4.01; C10 -0.48 1.38 2.73; O11 -0.82 2.22 3.44; C12 -0.66 -1.44 2.51; O13 -1.15 -2.32 3.08; Co(s) -0.58 1.90 0.07; Co(s) 0.55 -1.60 -0.08; Si(s) 1.42 0.62 0.02; Si(s) -1.40 -0.28 0.02; Si(s) 2.46 -2.96 0.10"}}, "run_times": ["a search for a fragment's poses with the learned potential PET-MAD (103 atoms): 1,797 s on 16 vCPUs (AMD EPYC).", "a search for a step's saddles with the learned potential PET-MAD (103 atoms): 2,799 s on 16 vCPUs (Intel Xeon).", "rev-vdW-DF2 search for a saddle and its ends in our DFT code, with the learned potential PET-MAD choosing the steps, 2 runs (103 atoms): 235 to 1,924 s each on 16 vCPUs (AMD EPYC, Intel Xeon).", "rev-vdW-DF2 relaxation of a slab in our DFT code (90 atoms): 25 s on 16 vCPUs (AMD EPYC).", "rev-vdW-DF2 single point on a slab in our DFT code, with a search for lower electronic states, 3 runs (90 to 103 atoms): 59 to 470 s each on 16 vCPUs (AMD EPYC, Intel Xeon).", "r²SCAN+rVV10 single point on a slab in our DFT code, with a search for lower electronic states, 2 runs (90 to 103 atoms): 132 to 395 s each on 16 vCPUs (AMD EPYC, Intel Xeon).", "optB88-vdW single point on a slab in our DFT code, with a search for lower electronic states, 2 runs (90 to 103 atoms): 76 to 154 s each on 16 vCPUs (AMD EPYC, Intel Xeon).", "RPBE single point on a slab in our DFT code, with a search for lower electronic states, 2 runs (90 to 103 atoms): 38 to 42 s each on 16 vCPUs (AMD EPYC).", "searches for saddles and their ends with a learned potential, and not DFT (103 atoms): 31 s on one shared H100.", "rev-vdW-DF2 force constants of an adsorbate by finite differences in our DFT code, 3 runs (103 atoms): 391 to 711 s each on 16 vCPUs (AMD EPYC, Intel Xeon)."]}